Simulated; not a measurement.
{"formula": "K2Ag2CaCl6", "space_group": "C2/m", "property": "orbital make-up of the electronic states", "method": {"name": "r²SCAN+rVV10, with Löwdin's projections of the states", "program": "our DFT code", "known_error": "In our tests on 61 crystals, our DFT code and VASP agreed within 0.05 eV on a centre and 1 point on a share nine times in ten, but another choice of orbitals often changes a share by 10 to 60% of itself, and typically moves a centre by 0.1 eV, or by 0.3 for an early metal's d and 0.7 for a metal's p."}, "notes": ["Our DFT code projects the states on free atoms' orbitals, made orthogonal by Löwdin's method, and our own script averages over energy, so counts and shares are approximate.", "A shell's centre is the mean energy of the middle 80% of its filled states, over all its element's atoms, and its marks are the means around their 10% and 90% points. Its count includes its share of the bonds, so a formally empty shell has one too.", "Energies are from the valence-band top, and states are counted down to −12 eV, or −17 for K 3p and Cl 3p. A shell may have gaps between its marks, so its centre is a mean and needn't be a level. Weight in a distant band can pull a mark far out, and the centre too.", "The shares of the highest filled and the lowest empty state are means over any states that are degenerate with them. Those within 0.3 eV can differ, since a flatter band nearby can outweigh that state.", "The empty d shell of Ca is projected on for the shares, and not for the counts.", "The d shell of Ca is wide enough to take in part of the neighbours' states, so its weight in the filled states can be too high.", "The remaining notes are on the crystal's structure and ground state.", "r²SCAN+rVV10 puts Cu's and Ag's filled d levels too high, so such a compound's gap is typically 1 to 2 eV too narrow, and can close."], "caution": "Some of these results are doubtful; see the notes after them.", "values": {"filled_shells": {"K 3p": {"electrons_per_atom": 6.0, "centre_eV": -12.16, "lower_mark_eV": -12.2, "upper_mark_eV": -12.1}, "Ag 4d": {"electrons_per_atom": 9.9, "centre_eV": -1.94, "lower_mark_eV": -3.4, "upper_mark_eV": -0.5}, "Cl 3p": {"electrons_per_atom": 5.7, "centre_eV": -2.09, "lower_mark_eV": -3.5, "upper_mark_eV": -0.7}}, "shares_within_0.3_eV_of_the_valence_band_top_percent": {"Cl 3p": 53, "Ag 4d": 44, "Ca 3d": 1, "the rest": 2}, "shares_within_0.3_eV_of_the_conduction_band_bottom_percent": {"Cl 3p": 10, "Ag 4d": 3, "Ca 3d": 1, "the rest": 86}, "shares_of_the_highest_filled_state_percent": {"Cl 3p": 59, "Ag 4d": 39, "the rest": 1}, "shares_of_the_lowest_empty_state_percent": {"Cl 3p": 8, "Ag 4d": 3, "the rest": 89}}, "structure": {"cell": {"a": 13.6, "b": 7.286, "c": 7.022, "beta": 118.81}, "sites": [["K", "4i", 0.2426, 0, 0.6765], ["Ag", "4i", 0.423, 0, 0.2773], ["Ca", "2a", 0, 0, 0], ["Cl", "4i", 0.218, 0, 0.0887], ["Cl", "8j", 0.0671, 0.2542, 0.3214]], "relaxed_in": "r²SCAN+rVV10", "starting_structure": "a calculated one from the Alexandria database"}, "ground_state": {"method": "r²SCAN+rVV10", "program": "our DFT code", "energy_above_hull_meV_per_atom": 69, "magnetic_order": "none"}, "notes_on_the_results": {"notes": ["The highest energy at which K 3p holds most of the states is −12.05 eV, and the next band begins 7.85 eV above that.", "The rest of the states lies in shells that aren't named, such as most elements' outer s, or in no orbital, as between the atoms. At the conduction-band bottom it is so large that the named shells are a poor description. Most metals' empty p shells aren't projected on, so their neighbours' counts and shares take in part of that weight."]}, "run_times": {"this_property": ["Our DFT code, r²SCAN+rVV10 single point with density of states, 2 runs (11 atoms, 100 k-points, 900-point k-mesh for the density of states): 49 to 55 s each on 16 vCPUs (Intel Xeon).", "Of these, the runs added for the analysis of the shells (methods run: r²SCAN+rVV10) used 15 vCPU-minutes.", "Of these, the runs added for the analysis of the band edges (methods run: r²SCAN+rVV10) used 13 vCPU-minutes.", "A calculation may also rest on runs that weren't added for it."]}}